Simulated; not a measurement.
{"formula": "Ti5Mn4Cu", "space_group": "P4/mmm", "property": "magnetic ground state among collinear orders", "method": {"name": "r²SCAN", "program": "dft", "known_error": "On metals of V to Ni other than oxides and halides in our tests, it told rightly whether a magnet has a net moment or is an antiferromagnet in 82 of 96, made strong magnets' net moments 14% too large on average, and gave moments to 13 of 22 that have no magnetic order. Its competing phases and elements may have used any of our builds. Put on one zero, their energies agreed within 0.13 meV per atom in nine of ten, but about one magnetic run in fifty ended in another state."}, "notes": ["The moments are spins alone, and a site's is that within a sphere whose radius is about 0.4 of its atom's shortest bond.", "A label such as Ti1 counts that element's sites, in the structure's order.", "Plain r²SCAN's moments in the antiferromagnetic metals that we tested were about right where the measured ones are large, but 1 to 2 μB too high where those are about 2 μB or less. Plain r²SCAN also gives moments, small or large, to many metals that have no magnetic order."], "caution": "Some of these results are doubtful; see the notes after them.", "structure": {"cell": {"a": 3.016, "c": 15.096}, "sites": [["Ti", "1a", 0, 0, 0], ["Ti", "2g", 0, 0, 0.2055], ["Ti", "2g", 0, 0, 0.3936], ["Mn", "2h", 0.5, 0.5, 0.1002], ["Mn", "2h", 0.5, 0.5, 0.3029], ["Cu", "1d", 0.5, 0.5, 0.5]], "relaxed_in": "r²SCAN", "starting_structure": "a calculated one from the Open Quantum Materials Database"}, "values": {"magnetic_order": "antiferromagnetic", "kind_of_order_is_decided_in_this_method": false, "net_moment_μB_per_formula_unit": 0.0, "site_moments_μB": {"Ti1": [0.91, -0.91], "Ti2": [0.61, -0.61], "Ti3": [0.25, -0.25], "Mn1": [2.33, -2.33], "Mn2": [0.64, -0.64]}, "list_of_orders": [{"order": "the ground state's order (spins opposed in all of the Mn1–Ti1 pairs at 2.62 Å, none of the Mn1–Mn1 pairs at 3.01 Å, none at 3.06 Å, none of the Mn2–Mn2 pairs at 6.02 Å and all at 6.04 Å)", "energy_meV_per_magnetic_atom": -0.1}, {"order": "spins opposed in all of the Mn1–Ti1 pairs at 2.62 Å, none of the Mn1–Mn1 pairs at 3.01 Å, none at 3.06 Å, none of the Mn2–Mn2 pairs at 6.02 Å and none at 6.04 Å", "energy_meV_per_magnetic_atom": 0}, {"order": "spins opposed in none of the Mn1–Mn1 pairs at 3.01 Å, all at 3.06 Å, none of the Mn2–Mn2 pairs at 6.02 Å and all at 6.04 Å (no moment on Ti)", "energy_meV_per_magnetic_atom": 38}]}, "ground_state": {"method": "r²SCAN", "program": "dft", "energy_above_hull_meV_per_atom": 10}, "notes_on_the_results": {"notes": ["By their coarse meshes of k-points, the list's energies can be several meV off.", "The magnetic order is undecided, since the lowest states are too close to rank with confidence. One of them has a net moment of 2.5 μB per formula unit, and the values are for another. Spins are parallel out to 5.25 Å, and opposed in all of the Mn2–Mn2 pairs at 5.95 Å and in none of the Mn1–Mn1 pairs at 6.03 Å.", "This is the lowest state found from 38 collinear starts. The list's distances and energies, per Mn, are from rougher runs with fewer k-points, on the structure relaxed from parallel spins. With the two compared states relaxed and with the full k-points, this state lies 2.9 meV per Mn below the state whose large Mn spins are parallel. The list leaves out further states, from +93 up."]}}